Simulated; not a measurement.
{"formula": "SrLaNi2Sb2", "space_group": "P-3m1", "property": "Mössbauer parameters", "of": {"nucleus": "121Sb"}, "method": {"name": "r²SCAN", "program": "dft", "known_error": "In our tests its isomer shifts missed 16 measured ones by 0.5 mm/s on average, and its quadrupole couplings missed 83 measured ones of various elements, three of them Sb's, by 10% in the median."}, "notes": ["The parameters are for atoms at rest. Velocities are for the γ ray of 37.13 keV. The coupling is eQVzz, for the ground level's tabulated quadrupole moment Q of −543 mb (Stone, IAEA, INDC(NDS)-0833, 2021).", "The isomer shift is against InSb, from the density at the nucleus by a straight line that is fitted to the measured shifts of 16 sites. In our tests that line put InSb itself at +0.47 mm/s, and not at zero. How well it ranks similar crystals hasn't been tested.", "Spin–orbit coupling is left out, which can move the gradients at and beside Sb. In our tests it moved some heavy elements' by next to nothing, and Bi's in Bi₂Se₃ by over half."], "values": {"sites": {"Sb": {"isomer_shift_mm_per_s": 2.02, "quadrupole_coupling_mm_per_s": 2.49, "Vzz_1e21_V_per_m2": -5.69, "asymmetry": 0, "Vzz_axis": "along c"}}}, "structure": {"cell": {"a": 4.359, "c": 8.977}, "sites": [["Sr", "1a", 0, 0, 0], ["La", "1b", 0, 0, 0.5], ["Ni", "2d", "1/3", "2/3", 0.2713], ["Sb", "2d", "1/3", "2/3", 0.7462]], "relaxed_in": "r²SCAN", "starting_structure": "a calculated one from the Alexandria database"}, "ground_state": {"method": "r²SCAN", "program": "dft", "energy_above_hull_meV_per_atom": 46, "magnetic_order": "none"}, "notes_on_the_results": {"notes": ["By Löwdin's projections, Sb's valence shell holds 1.50 s and 3.92 p electrons, of which the p orbital along the axis of Vzz holds 1.38 electrons, and the two across it 1.27 each on average. These counts move charge from anions to cations, so they compare only between sites with like neighbours, and to about 0.03 electron. In our tests an imbalance of under 0.2 electron followed the gradient poorly. In a few test crystals an s electron was worth about −19 mm/s of shift, and a p electron +1."]}, "run_times": {"this_property": ["r²SCAN single point with electric field gradients (6 atoms, 3,087 k-points): 15 s on 16 vCPUs (AMD EPYC).", "r²SCAN single point with electric field gradients (6 atoms, 1,575 k-points): 35 s on 4 vCPUs (AMD EPYC).", "r²SCAN single point (6 atoms, 882 k-points): 30 s on 4 vCPUs (AMD EPYC).", "Together these used 8.3 vCPU-minutes."]}}